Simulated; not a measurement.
{"formula": "RbO3", "space_group": "P2_1/c", "property": "Bader charges", "method": {"name": "r²SCAN, with Bader's analysis of the density", "program": "our DFT code", "known_error": "In our tests on over 100 crystals, our DFT code's and VASP's mean charges of an element differed by 0.01 e in the median, and by about 0.3 e at most, in perchlorates, where our DFT code's match a calculation with all the electrons."}, "notes": ["Sites are numbered by element in the order of the structure's list, and are given only where an element's atoms differ by 0.05 e or more.", "A Bader charge is not an oxidation state: in a salt it's usually smaller, and in an alloy it also counts how the atoms share the space.", "Our own script averages the atoms' charges, and gives any maximum of the density on a bond between two like atoms of a non-metal or metalloid to those atoms.", "The remaining notes are on the crystal's structure and ground state.", "r²SCAN can choose the wrong magnetic order, or give one to a crystal that really has none."], "caution": "The crystal's structure or ground state is in some doubt; see the notes after the results.", "structure": {"cell": {"a": 6.426, "b": 5.964, "c": 8.756, "beta": 122.49}, "sites": [["Rb", "4e", 0.2267, 0.2443, 0.0851], ["O", "4e", 0.0955, 0.5627, 0.7901], ["O", "4e", 0.2828, 0.7057, 0.8885], ["O", "4e", 0.3201, 0.7493, 0.5525]], "relaxed_in": "r²SCAN", "starting_structure": "a calculated one from the Materials Project"}, "values": {"mean_charges_e": {"Rb": 0.89, "O": -0.3}, "charges_of_unlike_sites_e": {"O1": -0.44, "O2": 0.02, "O3": -0.47}, "mean_basin_volumes_Å3": {"Rb": 26.1, "O": 14.8}}, "ground_state": {"method": "r²SCAN", "program": "our DFT code", "energy_above_hull_meV_per_atom": 42, "magnetic_order": "antiferromagnetic"}, "notes_on_the_results": {"notes": ["The remaining notes are on the crystal's structure and ground state.", "Where a spin is spread over several atoms, as here, the gap in r²SCAN was typically about half of HSE06's in our tests."]}, "run_times": {"this_property": ["Our DFT code, r²SCAN single point with Bader charges (16 atoms, 150 k-points, spin-polarised): 37 s on 16 vCPUs (AMD EPYC)."]}}